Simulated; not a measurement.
{"formula": "TiMn2", "space_group": "P6_3/mmc", "property": "surface energy and work function", "of": {"face": "(1 0 -1 1)", "terminations": ["Ti, with 2 Mn at 0.55 Å beneath it as cut", "TiMn, with Mn at 0.34 Å beneath it as cut"]}, "method": {"name": "r²SCAN on a slab", "program": "dft", "known_error": "In our r²SCAN tests on four faces of Fe and Ni, work functions were 0.25 to 1.0 eV too low, and Fe's mean surface energy matched measurement; other magnets' are untested."}, "notes": ["The slab was started in the crystal's magnetic order, and no other was tried at the face.", "The surface stress is rough: in our test on one face of a metal, it went from 0.8 to 1.9 N/m with the mesh and the thickness.", "The moments are sizes, for each element's outermost atoms, however deep those lie. Each is within a sphere whose radius is about 0.4 of its atom's shortest bond, so a change in that bond at the face changes the value by that alone.", "The slab's two sides differ, so its energy and stress are their means, and any pair of numbers is in the order of the terminations.", "The slab is bare and stoichiometric. A learned potential (PET-OMat) chose its cut and starting positions, from which r²SCAN relaxed it, with its middle held. A reconstruction may have been missed, and no other thickness was tried.", "The remaining notes are on the crystal's structure and ground state.", "r²SCAN can give a metal moments that are too large, or that the real one lacks, and can choose the wrong order."], "caution": "The crystal's structure or ground state is in some doubt; see the notes after the results.", "values": {"mean_surface_energy_J_per_m2": 2.29, "work_function_eV": [3.93, 4.03], "mean_tensile_surface_stress_averaged_over_directions_N_per_m": -0.1, "outer_atoms_move_out_from_slab_middle_A": [{"Ti": -0.15}, {"Mn": 0.12, "Ti": -0.14}], "moment_within_spheres_of_topmost_atoms_μB": [{"Ti": 1.13, "Mn": 3.55}, {"Ti": 0.9, "Mn": 3.88}], "their_moment_within_spheres_in_the_crystal_μB": [{"Ti": 0.49, "Mn": 2.82}, {"Ti": 0.49, "Mn": 2.79}]}, "structure": {"cell": {"a": 4.985, "c": 7.91}, "sites": [["Ti", "4f", "1/3", "2/3", 0.0695], ["Mn", "2a", 0, 0, 0], ["Mn", "6h", 0.8277, 0.6554, 0.25]], "relaxed_in": "r²SCAN", "starting_structure": "a measured one from the Crystallography Open Database", "slab": {"atoms": 72, "thickness_A": 11.4, "surface_cell": {"a": 9.39, "b": 9.89, "gamma": 74.0}}}, "ground_state": {"method": "r²SCAN", "program": "dft", "energy_above_hull_meV_per_atom": 0, "magnetic_order": "antiferromagnetic"}, "notes_on_the_results": {"notes": ["The cut breaks 42.6 Ti–Mn (2.82 to 2.97 Å), 15.7 Mn–Mn (2.37 to 2.58 Å) and 6.7 Ti–Ti (2.85 to 3.18 Å) bonds per nm², for the two new faces together.", "Another cut of this face gives 2.44 J/m².", "The remaining notes are on the crystal's structure and ground state.", "Its volume ends 6% larger than in the measured structure from which it began, which is beyond the usual error.", "In its magnetic order, a distortion strains the crystal by up to 1.7% and shifts atoms by up to 0.09 Å, which is averaged out in the structure that is given."]}, "run_times": {"this_property": ["The learned potential PET-OMat, first guess at the structure, which DFT may not use (24 atoms): 14 s on 4 vCPUs (AMD EPYC).", "The learned potential PET-OMat, screening and relaxations of candidate slabs, 3 runs (at most 96 atoms): from 63 s (1 face) to 3.1 min (7 faces) on 16 vCPUs, summing to 5.6 min.", "r²SCAN relaxation in a fixed cell, 5 runs (spin-polarised, cell with vacuum): from 3.0 min (48 atoms, 40 k-points, 6 steps) to 18 min (72 atoms, 16 k-points, 10 steps) on 16 vCPUs (AMD EPYC), summing to 40 min.", "r²SCAN single point, 8 runs (spin-polarised): from 44 s (24 atoms, 693 k-points) to 13 min (72 atoms, 36 k-points, cell with vacuum) on 16 vCPUs (AMD EPYC), summing to 33 min.", "Together these used 21 vCPU-hours.", "These runs were for 5 cuts of its faces together."]}}